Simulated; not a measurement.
{"formula": "La2CoPdC", "space_group": "P4/mmm", "property": "magnetic ground state among collinear orders", "method": {"name": "r²SCAN", "program": "dft", "known_error": "On metals of V to Ni other than oxides and halides in our tests, it told rightly whether a magnet has a net moment or is an antiferromagnet in 82 of 96, made strong magnets' net moments 14% too large on average, and gave moments to 13 of 22 that have no magnetic order. Its competing phases and elements may have used any of our builds. Put on one zero, their energies agreed within 0.13 meV per atom in nine of ten, but about one magnetic run in fifty ended in another state."}, "notes": ["The moments are spins alone, and a site's is that within a sphere whose radius is about 0.4 of its atom's shortest bond.", "r²SCAN puts the magnetic metals Cr, Fe and Co too low in energy beside many of their compounds, so one that has been made can seem unstable, most of all where that element is among its competing phases.", "Plain r²SCAN's moments in the antiferromagnetic metals that we tested were about right where the measured ones are large, but 1 to 2 μB too high where those are about 2 μB or less. Plain r²SCAN also gives moments, small or large, to many metals that have no magnetic order."], "caution": "Some of these results are doubtful; see the notes after them.", "structure": {"cell": {"a": 5.321, "c": 3.63}, "sites": [["La", "2e", 0, 0.5, 0.5], ["Co", "1a", 0, 0, 0], ["Pd", "1c", 0.5, 0.5, 0], ["C", "1b", 0, 0, 0.5]], "relaxed_in": "r²SCAN", "starting_structure": "a calculated one from the Alexandria database"}, "values": {"magnetic_order": "antiferromagnetic", "kind_of_order_is_decided_in_this_method": true, "net_moment_μB_per_formula_unit": 0.0, "site_moments_μB": {"Co": [1.1, -1.1], "Pd": [0.03, -0.03]}, "list_of_orders": [{"order": "the ground state's order (spins opposed in all of the Co–Co pairs at 3.60 Å and none at 5.32 Å)", "energy_meV_per_magnetic_atom": -66}, {"order": "spins opposed in all of the Co–Co pairs at 3.60 Å and 1/4 at 5.32 Å", "energy_meV_per_magnetic_atom": -57}, {"order": "spins opposed in all of the Co–Co pairs at 3.60 Å and half at 5.32 Å", "energy_meV_per_magnetic_atom": -53}, {"order": "spins opposed in all of the Co–Co pairs at 3.60 Å and all at 5.32 Å", "energy_meV_per_magnetic_atom": -50}, {"order": "no moments", "energy_meV_per_magnetic_atom": 0}]}, "ground_state": {"method": "r²SCAN", "program": "dft", "energy_above_hull_meV_per_atom": 39}, "notes_on_the_results": {"notes": ["By their coarse meshes of k-points, the list's energies can be several meV off.", "Spins are opposed in all of the Co–Co pairs at 3.63 Å. The spins form alternating (001) layers, 3.6 Å apart.", "This is the lowest state found from ten collinear starts. The list's distances and energies, per Co, are from rougher runs with fewer k-points, on the structure relaxed from parallel spins. With the two compared states relaxed and with the full k-points, this state lies 63 meV per Co below the state without moments."]}}